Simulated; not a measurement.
{"formula": "Cu2HgGeSeS3", "space_group": "Cm", "property": "point defect", "of": {"defect": "Al on Ge's site"}, "method": {"name": "r²SCAN supercell at one k-point, searched from several starting structures in PBEsol, corrected for its size, and set against HSE06's band edges", "program": "VASP 6.6.1, with our DFT code for the band edges and the permittivity, and pydefect 0.10.1 for the correction", "known_error": "Twenty-four acceptors' levels were 0.26 eV from measured ones on average, and mostly too deep; formation energies were 0.5 eV off for Schottky and Frenkel pairs, nearly all in halides, and a like calculation of neutral oxygen vacancies was 0.8 eV off."}, "notes": ["Only the nearest neighbours are listed, so longer bonds may be left out.", "The remaining notes are on the crystal's structure and ground state.", "r²SCAN puts Cu's and Ag's filled d levels too high, so such a compound's gap is typically 0.6 to 1.1 eV too narrow, and can close."], "caution": "Some of these results are doubtful; see the notes after them.", "structure": {"cell": {"a": 7.894, "b": 7.877, "c": 6.596, "beta": 126.21}, "sites": [["Cu", "4b", 0, 0.2351, 0], ["Hg", "2a", 0.4911, 0, 0.4839], ["Ge", "2a", 0.9815, 0, 0.4806], ["Se", "2a", 0.3548, 0, 0.7649], ["S", "2a", 0.8938, 0, 0.7505], ["S", "4b", 0.3546, 0.2751, 0.2156]], "relaxed_in": "r²SCAN", "starting_structure": "a calculated one from the Open Quantum Materials Database"}, "values": {"host_band_gap_eV": 0.94, "stable_charges": [0, -1], "transition_levels": [{"charges": "0/-1", "above_valence_band_eV": 0.04, "below_conduction_band_eV": 0.9, "kind": "shallow acceptor"}], "formation_energy_with_fermi_level_at_valence_band_top_eV": {"0": 1.06, "-1": 1.1}, "formation_energy_with_fermi_level_in_mid_gap_eV": 0.63, "growth_for_these_energies": {"favours_the_defect": "most", "chemical_potentials_from_elements_at_0_K_eV": {"Al": -2.33, "Ge": 0.0}, "in_equilibrium_with": ["the phases into which the crystal would decompose, in its place", "elemental Ge", "solid GeS₂ from the Materials Project", "solid Cu₅Ge₂S₇ (structure by analogy)", "solid CuAlS₂ from the Materials Project"]}}, "ground_state": {"method": "r²SCAN", "program": "our DFT code", "energy_above_hull_meV_per_atom": 24, "magnetic_order": "none"}, "notes_on_the_results": {"notes": ["Charges from +1 to −1 were calculated, in a supercell of 48 atoms whose images lie 10.3 Å apart. There, at one mean-value k-point, away from Γ, VASP relaxed ten defect structures with PBEsol, and then, with r²SCAN, the best at each charge that the defect held. A relaxation stops, often at its first step in the second functional, once it is predicted to gain under 4 meV more in the first or 8 meV in the second, and that gain is counted. One that runs out of steps may have up to 50 meV left. The size correction (after Kumagai and Oba) uses a static permittivity of 12.9 to 16.3 by axis, from our DFT code's perturbation theory with r²SCAN. That functional gives this crystal a direct gap of only 0.24 eV, so the permittivity is a rough one, from a coarse k-mesh that avoids the points of high symmetry.", "Aligned by the mean electrostatic potential, HSE06's valence-band top lies 0.58 eV below r²SCAN's, and its conduction-band bottom 0.12 eV above r²SCAN's, whose gap is 0.24 eV with the supercell's settings. These values leave out spin–orbit coupling, which hardly changes the ground state's gap. Unless it is said below, a deep level stays put while those edges move, so its depth changes by that edge's shift.", "The level (0/−1) is shallow: no deeper state of its hole was found by a search that began in PBEsol, and a hydrogen-like model with a calculated band mass of 0.68 free-electron masses binds it by roughly 0.043 eV.", "At a charge of −1, it has 3 S at 2.25 Å and 1 Se at 2.38 Å, where Ge had 3 S at 2.26 Å and 1 Se at 2.38 Å.", "These energies put the crystal 24 meV per atom above its competing phases of other formulas, which is within the functional's error, so it is taken as level with them, which narrows the chemical potentials' range or fixes them.", "With the Fermi level at the valence-band top, the formation energy is 2.32 eV at a charge of +1. By these runs that charge is never stable, and in a larger cell the defect may not keep it."]}, "run_times": {"this_property": ["Our DFT code, r²SCAN single point (8 atoms, 60 k-points): 10 s on 4 vCPUs (AMD EPYC).", "Our DFT code, HSE06 single point with band energies, 2 runs (8 atoms, 100 k-points): 84 s (bands at 3 k-points) and 1.8 min (bands at 5 k-points) on 16 vCPUs (AMD EPYC).", "Our DFT code, HSE06 single point (8 atoms, 100 k-points): 56 s on 16 vCPUs (AMD EPYC).", "Our DFT code, r²SCAN single point with band energies (8 atoms, 128 k-points, bands at 4 k-points): 15 s on 4 vCPUs (AMD EPYC).", "Our DFT code, r²SCAN DFPT permittivity and Born charges with their ground state (8 atoms, 60 k-points): 2.8 min on 16 vCPUs (AMD EPYC).", "Our DFT code, r²SCAN DFPT Γ-point phonons with their ground state (8 atoms, 60 k-points): 13 min on 16 vCPUs (AMD EPYC).", "pydefect, finite-size charge corrections, 9 runs: 2 s each on 4 vCPUs, summing to 18 s.", "Its runs, timed or not, include those on the perfect crystal, and any on an element, but not those behind its hull of competing phases."]}}